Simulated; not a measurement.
{"material": "amorphous SiO₂/largely crystalline HfO₂ with an oxide layer of 75% Ba and 25% Dy", "family": "dipole layers between amorphous silica and largely crystalline hafnia", "design": {"dopant": "Ba", "codopant": "Dy", "share": 25}, "added_cations_1e14_per_cm2": {"Ba": 5.44, "Dy": 1.81}, "method": "Learned potentials made this structure. NEP89 quenched the two films, and PET-MAD relaxed them, and then, with every mass set to 25 u, melted the middle of the stack at 5000 K, held it at 3200 K for 4.5 ps, cooled it to 1400 K in 9 ps and then to 100 K, and relaxed it. r²SCAN in our DFT code at 500 eV (PAW, Γ point, dipole correction) then relaxed it for up to 12 steps, towards 0.12 eV/Å. Atoms tagged 0 stayed where the potentials put them, and those tagged 2 moved as one body. The undoped stacks' and crystalline oxides' values were calculated beforehand in our DFT code, with the same PAW files. A threshold shift is the vacuum step of a blank, which is the same stack with a layer of HfO₂, less this stack's. The learned potential is poor for open 4f shells, so it melted Y in place of Dy, and only the DFT relaxation tells the two apart. There Dy is trivalent, with its 4f electrons held in the core, so their levels are left out of the gap.", "check_against_measurements": "This method missed its check: for six elements, differences between mean shifts were 0.32 V off, where 0.25 was allowed and predicting no change gives 0.44. That supports a large change's direction, and not its size. The other quantities are unchecked. No measured shift was compared for Ba. Measured with Dy alone, in other stacks: about −0.25 V from a 1 nm cap, of which an unknown share reached the interface (Van Elshocht et al., Journal of Vacuum Science and Technology B 27, 209, 2009).", "limits": "There is no silicon channel, gate metal or fixed charge, and the layer was put at the interface by hand. The potentials have no explicit long-range electrostatics. PET-MAD's energies favour large dipoles more than r²SCAN's do, so it probably exaggerates differences between layers. The slab's free faces can set its gap. The melt's height is fixed by an assumed volume for each oxide, which the added thickness mostly repeats.", "note": "This is one small glass. Its step scatters from glass to glass by 0.6 to 1.2 V, depending on the layer, so only the mean of many is a prediction. A state's shares are as our DFT code divides it among the atoms, and another division would give other shares.", "caution": "Some of these results are doubtful; see the notes after them.", "zero_of_the_shifts": "The blank only adds HfO₂ to HfO₂, which should shift nothing, yet its vacuum step lies 0.26 ± 0.05 V from that of the stack with no layer, for an unknown cause. So the zero of these shifts is unsure by about that much, and those from the blank were mostly more negative than the measured ones.", "threshold_shift_of_all_cells_V": {"mean": -1.202, "standard_error": 0.08, "cells": 128, "mean_from_the_stack_with_no_layer": -0.937}, "r2SCAN": {"vacuum_step_hafnia_less_silica_eV": 1.74, "slab_gap_eV": 2.303, "highest_filled_state_shares": {"O": 0.95, "Si": 0.0, "Hf": 0.03, "Dy": 0.01, "Ba": 0.02}, "lowest_empty_state_shares": {"O": 0.68, "Si": 0.31, "Hf": 0.0, "Dy": 0.0, "Ba": 0.02}, "threshold_shift_V": -2.691, "largest_force_left_eV_per_angstrom": 0.247, "dopants": {"Ba": {"effective_coordination_number": 5.79, "oxygen_bond_angstrom": 2.717, "share_of_its_oxygens_on_Si": 0.65, "share_of_its_oxygens_on_Hf": 0.45}, "Dy": {"effective_coordination_number": 5.64, "oxygen_bond_angstrom": 2.278, "share_of_its_oxygens_on_Si": 0.15, "share_of_its_oxygens_on_Hf": 0.92}}, "Si_O_Si_bridges": 43, "oxygens_on_one_Si": 10, "O_O_bonds": 0}, "structure_from_the_learned_potentials": {"cell_angstrom": [10.5, 10.5, 30.0], "elements": "O O O O Si O O Si O O O Si O O Si O O Si O O O O O O O O O O Si O Si O Si O O Si O Si O O O O Si O Si O O Si O O Si Si Si O O Si O O O O O Si Si O Si Si O Si Si Si O O O O O O O O O O Hf Hf Hf Hf Hf O Hf O O Hf Hf O O O O O O O O Hf O O O Hf Hf O Hf O O Hf Hf O Hf O O Hf O O O O O O Hf O O Hf Hf Hf O O Hf Hf Hf O Hf O O O O O O O O O Dy Dy Ba O Ba O Ba O Ba O O Ba Ba O O O O", "tags": "01000010101100001000110010110110011101110110101010101000111111100011011021212121222121112212122222112212122111122221211112211211211122221111122111111111111111111", "positions_angstrom": [[1.927, 1.31, 7.886], [10.481, 10.462, 14.53], [3.949, 4.829, 6.114], [0.362, 1.265, 5.765], [1.901, 1.433, 6.253], [4.692, 8.739, 5.63], [5.788, 6.679, 11.844], [2.369, 4.428, 6.244], [2.728, 1.844, 14.154], [0.579, 6.617, 7.688], [10.164, 6.665, 13.744], [7.05, 10.136, 12.759], [9.398, 4.539, 7.465], [5.057, 4.369, 8.315], [8.849, 8.543, 6.31], [2.846, 0.21, 5.738], [0.407, 9.554, 12.25], [0.757, 1.27, 9.002], [10.086, 7.746, 5.589], [2.122, 8.178, 6.109], [8.577, 0.129, 12.563], [8.207, 5.898, 12.277], [7.41, 8.107, 5.677], [7.438, 3.297, 8.691], [5.419, 2.472, 10.126], [5.612, 6.641, 6.924], [4.959, 8.078, 9.924], [1.976, 7.924, 10.847], [5.364, 5.053, 6.884], [10.245, 4.383, 12.018], [3.235, 2.606, 12.848], [6.166, 9.104, 7.748], [8.04, 3.655, 7.214], [2.051, 3.394, 11.994], [10.022, 5.742, 9.543], [9.246, 7.203, 9.292], [9.86, 1.13, 8.197], [10.171, 0.292, 13.008], [3.645, 1.377, 11.721], [0.512, 2.577, 9.987], [2.357, 2.89, 5.691], [6.959, 7.024, 15.394], [7.124, 6.073, 11.152], [6.804, 4.389, 6.403], [0.546, 3.042, 11.615], [1.598, 4.3, 7.7], [6.802, 9.014, 11.595], [5.981, 8.136, 6.441], [0.018, 1.753, 12.437], [1.528, 5.65, 5.49], [5.034, 1.176, 10.99], [9.491, 1.085, 6.61], [6.064, 3.74, 9.439], [8.904, 10.156, 6.158], [3.611, 9.394, 7.936], [0.962, 7.053, 6.171], [4.324, 3.752, 12.987], [9.904, 8.384, 10.17], [7.742, 6.937, 9.877], [0.912, 10.416, 9.872], [6.579, 4.68, 10.597], [7.127, 8.612, 15.57], [5.322, 8.202, 11.542], [8.875, 8.168, 7.884], [4.966, 9.235, 8.827], [0.256, 5.11, 8.203], [4.319, 8.765, 12.592], [9.432, 5.29, 13.171], [3.306, 9.262, 6.337], [0.864, 8.989, 10.779], [5.232, 0.065, 9.765], [8.444, 2.309, 6.39], [2.572, 6.619, 24.448], [9.559, 0.018, 20.865], [2.568, 1.37, 24.451], [6.04, 0.189, 20.839], [6.069, 9.059, 24.507], [6.452, 5.328, 20.91], [4.316, 1.409, 22.497], [5.509, 1.772, 15.991], [9.57, 5.248, 22.977], [4.32, 2.662, 24.081], [0.821, 7.911, 24.079], [1.975, 6.539, 16.587], [7.818, 7.912, 24.078], [1.945, 8.066, 14.93], [0.863, 6.694, 20.339], [0.196, 7.753, 16.753], [7.819, 1.412, 22.496], [0.82, 2.661, 24.08], [0.608, 1.309, 20.126], [2.57, 9.059, 24.51], [8.677, 8.971, 15.856], [0.821, 4.133, 22.691], [0.816, 1.41, 22.495], [2.57, 3.81, 24.508], [9.568, 6.616, 24.449], [7.817, 6.661, 22.494], [9.706, 7.788, 19.844], [5.959, 9.327, 18.694], [6.068, 6.618, 24.449], [9.57, 3.807, 24.502], [4.234, 2.995, 19.907], [2.572, 10.498, 22.982], [2.843, 4.24, 19.161], [6.069, 1.369, 24.451], [6.069, 5.248, 22.978], [8.011, 5.379, 18.868], [9.509, 5.395, 20.915], [7.791, 6.952, 20.189], [5.344, 2.703, 17.662], [7.819, 9.384, 22.691], [6.07, 10.498, 22.981], [9.57, 9.056, 24.502], [6.07, 3.81, 24.506], [7.886, 1.02, 20.285], [4.317, 6.659, 22.492], [5.98, 9.126, 16.59], [6.242, 4.335, 16.897], [2.534, 5.38, 20.894], [7.745, 10.461, 18.642], [4.319, 4.132, 22.691], [4.319, 7.91, 24.079], [4.386, 5.628, 18.956], [3.477, 3.427, 17.388], [7.82, 2.662, 24.079], [0.029, 8.372, 14.849], [7.941, 4.056, 20.277], [4.32, 9.382, 22.692], [1.363, 2.909, 19.233], [4.255, 1.149, 20.361], [4.149, 7.091, 20.272], [9.571, 10.497, 22.979], [0.823, 9.384, 22.692], [2.57, 5.247, 22.978], [7.819, 4.134, 22.69], [2.453, 0.454, 20.773], [1.503, 5.884, 18.522], [7.435, 7.839, 18.352], [9.312, 2.518, 20.318], [8.892, 4.332, 14.311], [9.57, 1.365, 24.452], [0.819, 6.658, 22.494], [4.808, 0.606, 18.514], [5.489, 6.425, 17.156], [9.487, 9.202, 18.136], [2.86, 6.375, 13.046], [0.326, 0.397, 18.409], [4.067, 10.18, 15.014], [6.174, 0.905, 12.161], [8.979, 5.602, 16.575], [2.346, 7.954, 20.399], [1.369, 2.507, 16.305], [1.113, 5.059, 15.795], [6.842, 2.593, 19.391], [8.085, 10.314, 9.683], [6.326, 3.617, 14.443], [4.368, 8.129, 18.48], [3.803, 6.353, 15.888], [6.713, 9.581, 14.203], [6.02, 8.029, 20.453]]}, "structure_after_r2SCAN": {"cell_angstrom": [10.5, 10.5, 30.0], "elements": "O O O O Si O O Si O O O Si O O Si O O Si O O O O O O O O O O Si O Si O Si O O Si O Si O O O O Si O Si O O Si O O Si Si Si O O Si O O O O O Si Si O Si Si O Si Si Si O O O O O O O O O O Hf Hf Hf Hf Hf O Hf O O Hf Hf O O O O O O O O Hf O O O Hf Hf O Hf O O Hf Hf O Hf O O Hf O O O O O O Hf O O Hf Hf Hf O O Hf Hf Hf O Hf O O O O O O O O O Dy Dy Ba O Ba O Ba O Ba O O Ba Ba O O O O", "tags": "01000010101100001000110010110110011101110110101010101000111111100011011021212121222121112212122222112212122111122221211112211211211122221111122111111111111111111", "positions_angstrom": [[1.927, 1.31, 7.886], [10.44, 10.481, 14.426], [3.949, 4.829, 6.114], [0.362, 1.265, 5.765], [1.901, 1.433, 6.253], [4.692, 8.739, 5.63], [5.852, 6.676, 11.854], [2.369, 4.428, 6.244], [2.582, 1.699, 14.014], [0.579, 6.617, 7.688], [10.203, 6.706, 13.582], [7.121, 10.05, 12.603], [9.398, 4.539, 7.465], [5.057, 4.369, 8.315], [8.849, 8.543, 6.31], [2.846, 0.21, 5.738], [0.556, 9.542, 12.198], [0.757, 1.27, 9.002], [10.086, 7.746, 5.589], [2.122, 8.178, 6.109], [8.661, 0.006, 12.365], [8.228, 5.67, 12.278], [7.41, 8.107, 5.677], [7.438, 3.297, 8.691], [5.372, 2.446, 10.081], [5.612, 6.641, 6.924], [4.975, 8.009, 9.839], [2.031, 7.939, 10.547], [5.364, 5.053, 6.884], [10.392, 4.411, 11.941], [3.262, 2.44, 12.799], [6.166, 9.104, 7.748], [8.04, 3.655, 7.214], [2.146, 3.263, 11.886], [10.052, 5.736, 9.545], [9.262, 7.194, 9.322], [9.86, 1.13, 8.197], [10.225, 0.26, 12.884], [3.681, 1.205, 11.689], [0.533, 2.617, 9.909], [2.357, 2.89, 5.691], [7.096, 6.805, 15.116], [7.156, 6.004, 11.179], [6.804, 4.389, 6.403], [0.613, 3.032, 11.55], [1.598, 4.3, 7.7], [6.825, 8.98, 11.403], [5.981, 8.136, 6.441], [-0.026, 1.745, 12.302], [1.528, 5.65, 5.49], [5.074, 1.132, 10.96], [9.491, 1.085, 6.61], [6.045, 3.715, 9.439], [8.904, 10.156, 6.158], [3.611, 9.394, 7.936], [0.962, 7.053, 6.171], [4.413, 3.516, 12.946], [9.89, 8.391, 10.188], [7.774, 6.855, 9.89], [0.877, 10.427, 9.845], [6.524, 4.649, 10.606], [7.172, 8.394, 15.324], [5.341, 8.16, 11.45], [8.875, 8.168, 7.884], [4.966, 9.235, 8.827], [0.256, 5.11, 8.203], [4.348, 8.82, 12.434], [9.574, 5.264, 13.131], [3.306, 9.262, 6.337], [0.91, 8.972, 10.701], [5.268, 0.054, 9.714], [8.444, 2.309, 6.39], [2.305, 6.406, 23.929], [9.321, -0.167, 20.281], [2.301, 1.156, 23.932], [5.773, -0.026, 20.3], [5.803, 8.846, 23.988], [6.117, 5.132, 20.38], [4.05, 1.196, 21.978], [5.561, 1.545, 15.504], [9.304, 5.035, 22.457], [4.053, 2.449, 23.562], [0.554, 7.698, 23.559], [2.244, 6.702, 16.469], [7.552, 7.699, 23.559], [2.037, 8.174, 14.808], [0.634, 6.484, 19.869], [0.342, 7.831, 16.629], [7.552, 1.199, 21.977], [0.554, 2.448, 23.56], [0.356, 1.229, 19.67], [2.304, 8.846, 23.991], [8.703, 8.797, 15.681], [0.555, 3.92, 22.171], [0.549, 1.197, 21.976], [2.304, 3.597, 23.989], [9.302, 6.403, 23.93], [7.551, 6.448, 21.975], [9.482, 7.573, 19.443], [5.73, 9.15, 18.299], [5.802, 6.405, 23.929], [9.304, 3.594, 23.983], [3.961, 2.845, 19.466], [2.306, 10.285, 22.462], [2.592, 4.025, 18.621], [5.803, 1.156, 23.932], [5.803, 5.035, 22.458], [7.654, 5.239, 18.339], [9.2, 5.186, 20.381], [7.559, 6.771, 19.766], [5.125, 2.44, 17.138], [7.553, 9.171, 22.172], [5.803, 10.285, 22.462], [9.304, 8.843, 23.983], [5.804, 3.597, 23.986], [7.614, 0.865, 19.793], [4.051, 6.446, 21.972], [5.94, 8.888, 16.237], [6.0, 4.094, 16.432], [2.343, 5.188, 20.37], [7.504, 10.324, 18.153], [4.053, 3.919, 22.172], [4.053, 7.697, 23.559], [3.944, 5.553, 18.24], [3.221, 3.072, 16.914], [7.554, 2.449, 23.56], [0.116, 8.377, 14.737], [7.62, 3.888, 19.748], [4.053, 9.169, 22.173], [1.01, 2.844, 18.735], [3.988, 0.987, 19.852], [3.876, 6.873, 19.783], [9.305, 10.284, 22.46], [0.557, 9.171, 22.173], [2.304, 5.034, 22.459], [7.553, 3.921, 22.17], [2.186, 0.312, 20.242], [1.174, 5.67, 18.073], [7.267, 7.707, 17.998], [9.017, 2.369, 19.814], [9.212, 4.249, 14.292], [9.304, 1.152, 23.932], [0.552, 6.446, 21.975], [4.559, 0.431, 17.996], [5.633, 6.192, 16.804], [9.36, 9.151, 17.91], [2.981, 6.066, 13.224], [0.16, 0.375, 17.914], [4.023, 10.01, 14.842], [6.305, 0.878, 12.031], [9.322, 5.603, 16.496], [2.103, 7.763, 19.892], [0.989, 2.282, 15.963], [1.45, 5.356, 15.409], [6.56, 2.407, 18.868], [8.089, 10.329, 9.622], [6.605, 3.386, 14.149], [4.077, 8.03, 18.014], [3.981, 6.503, 15.49], [6.832, 9.398, 13.988], [5.737, 7.799, 19.987]]}, "notes_on_the_results": {"known_limit": "Where our DFT code holds a lanthanide's 4f shell in the core, it uses pslibrary's PAW files with an added f projector. That projector was set by agreement with VASP, so a repeat in VASP isn't wholly independent. "}, "run_times": ["melt and quench of 2 cells with the learned potential PET-MAD, 64 runs (161 atoms): 2,192 to 5,043 s each on 4 vCPUs (AMD EPYC, Intel Xeon).", "r²SCAN relaxation in our DFT code, 128 runs (161 atoms): 113 to 1,314 s each on 16 vCPUs (AMD EPYC, Intel Xeon).", "HSE06 single point in our DFT code, 4 runs (161 atoms): 537 to 1,134 s each on 16 vCPUs (AMD EPYC, Intel Xeon)."]}